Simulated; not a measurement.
{"material": "amorphous Zn₀.₆La₀.₄O₁.₂ on Si", "family": "amorphous insulators on silicon, germanium and other cubic channels", "design": {"channel": "Si", "host": "Zn", "guest": "La", "share": 0.4, "nitrogen": 0}, "what": "one cell of amorphous Zn₀.₆La₀.₄O₁.₂", "formula": "La20Zn30O60", "method": "Quenched from the melt with the learned potential PET-MAD, which also gave the vibrations, and relaxed with its cell in r²SCAN (our DFT code). The gap with vibrations is from one snapshot, so its difference from the gap at rest is noisy. A gap is at Γ. It passes over one filled level for every 20 anions, and up to as many empty ones that are spread over fewer than ten atoms. The optical permittivity is from r²SCAN in VASP.", "check_against_measurements": {"summary": "This method failed its check, against internal photoemission from one group on 12 channels and photoemission from seven groups on silicon. Between channels, a change in the insulator's conduction edge over the channel's valence edge was 0.68 eV off (root mean square), where 0.5 was allowed and predicting no change gives 0.70. A change of insulator was 0.69 eV off for electrons, against 0.64, and 0.87 for holes, against 0.92. Without silica, both were about twice as far off as predicting no change. Against internal photoemission, the conduction edges of insulators other than silica lay 0.5 eV too low on silicon, on average, and 0.5 eV too high on germanium. Barriers for holes were 0.7 eV too high on average, and Al₂O₃'s and HfO₂'s on silicon 0.9 to 2.3 eV too high. Nine of the alloy channels weren't compared, SiGe among them. The channel's gap, which the barrier for electrons subtracts, is unchecked, as are the density, the permittivity and the bonds.", "properties": {}}, "caveats": ["By our own rule, a cell is partly crystallised if its cations' strongest Bragg peak is over half a perfect crystal's. Glassy ones have 0.15 to 0.4 of it, and some lie between.", "The hybrid's gaps of these glasses can miss those of real films by about 2 eV either way. Silica's is 9.9 eV against a measured 8.9 (Afanas'ev and Stesmans, 2000)."], "quench_ps": 14.7, "partly_crystallised": false, "density_g_cm3": 5.73, "optical_permittivity_zz": 4.06, "gap_ev": {"r2scan": 2.719, "hse06": 3.834, "dielectric_dependent_pbe0": 4.531, "dielectric_dependent_pbe0_with_vibrations": 4.288}, "cations": {"La": {"anions_around": 6.7, "median_bond_angstrom": 2.483}, "Zn": {"anions_around": 3.933, "median_bond_angstrom": 1.967}}, "largest_force_left_ev_angstrom": 0.042, "structure_from_learned_potential": {"lattice_angstrom": [[11.816, 0.0, 0.0], [0.0, 11.816, 0.0], [0.0, 0.0, 11.816]], "sites_fractional": [["O", 0.4186, 0.2363, 0.0737], ["Zn", 0.4382, 0.4147, 0.3454], ["O", 0.6073, 0.3882, 0.9443], ["O", 0.6521, 0.6876, 0.4047], ["O", 0.6033, 0.8168, 0.1792], ["Zn", 0.4736, 0.92, 0.563], ["Zn", 0.8086, 0.3622, 0.7309], ["Zn", 0.5371, 0.4888, 0.0663], ["Zn", 0.7875, 0.057, 0.4905], ["O", 0.0121, 0.3956, 0.9979], ["La", 0.9779, 0.5869, 0.6909], ["O", 0.0432, 0.8723, 0.1085], ["O", 0.6756, 0.3484, 0.6412], ["O", 0.0348, 0.8987, 0.3574], ["O", 0.3331, 0.7405, 0.0867], ["Zn", 0.476, 0.4169, 0.8535], ["La", 0.1637, 0.527, 0.9427], ["O", 0.0609, 0.6151, 0.0927], ["Zn", 0.4979, 0.7187, 0.7372], ["O", 0.5226, 0.0769, 0.2314], ["La", 0.7355, 0.832, 0.7723], ["La", 0.0842, 0.0409, 0.2037], ["La", 0.0495, 0.8677, 0.9208], ["O", 0.0838, 0.2493, 0.2095], ["O", 0.0804, 0.9424, 0.5979], ["O", 0.1304, 0.6565, 0.5632], ["Zn", 0.1033, 0.2671, 0.0423], ["La", 0.4557, 0.2822, 0.5868], ["O", 0.6678, 0.5945, 0.0422], ["O", 0.498, 0.5053, 0.2219], ["Zn", 0.6911, 0.3133, 0.484], ["La", 0.0211, 0.4524, 0.2063], ["O", 0.257, 0.2849, 0.5966], ["O", 0.4492, 0.9979, 0.0087], ["O", 0.9193, 0.9833, 0.8266], ["Zn", 0.9381, 0.9332, 0.6656], ["O", 0.7563, 0.2055, 0.1295], ["La", 0.1908, 0.2819, 0.3989], ["O", 0.4688, 0.6669, 0.5776], ["O", 0.9307, 0.1484, 0.4903], ["La", 0.8845, 0.6269, 0.0083], ["O", 0.7859, 0.3847, 0.3624], ["O", 0.9382, 0.3827, 0.6297], ["O", 0.1848, 0.0884, 0.4321], ["Zn", 0.9961, 0.1313, 0.8581], ["La", 0.3039, 0.5545, 0.6261], ["La", 0.7074, 0.5614, 0.2554], ["La", 0.8214, 0.3363, 0.9925], ["O", 0.3549, 0.7607, 0.3422], ["O", 0.7802, 0.0011, 0.645], ["O", 0.5293, 0.8883, 0.7197], ["Zn", 0.6546, 0.7643, 0.038], ["O", 0.0887, 0.1851, 0.7335], ["La", 0.2917, 0.1056, 0.9474], ["Zn", 0.1845, 0.3221, 0.7524], ["O", 0.2189, 0.4455, 0.1395], ["O", 0.7964, 0.7904, 0.9522], ["Zn", 0.5125, 0.9208, 0.888], ["Zn", 0.556, 0.0735, 0.3939], ["O", 0.3372, 0.6889, 0.7945], ["O", 0.1268, 0.6715, 0.3161], ["Zn", 0.7626, 0.2443, 0.2798], ["Zn", 0.7772, 0.0911, 0.7805], ["Zn", 0.3994, 0.6842, 0.9539], ["La", 0.2335, 0.0735, 0.6381], ["O", 0.8425, 0.5784, 0.5253], ["O", 0.8278, 0.4912, 0.8443], ["O", 0.4404, 0.4384, 0.7058], ["O", 0.5027, 0.0899, 0.5622], ["O", 0.0467, 0.4268, 0.4052], ["Zn", 0.6629, 0.8534, 0.3221], ["O", 0.3889, 0.142, 0.7694], ["La", 0.1925, 0.8204, 0.4524], ["Zn", 0.9782, 0.227, 0.6203], ["O", 0.838, 0.4653, 0.1363], ["O", 0.5398, 0.7647, 0.9159], ["Zn", 0.329, 0.3656, 0.0546], ["O", 0.395, 0.5085, 0.9716], ["O", 0.0285, 0.6718, 0.866], ["O", 0.2942, 0.4908, 0.4192], ["Zn", 0.6731, 0.5436, 0.8787], ["Zn", 0.53, 0.07, 0.7278], ["O", 0.3822, 0.2601, 0.3556], ["O", 0.2166, 0.9479, 0.8356], ["La", 0.419, 0.8953, 0.1913], ["O", 0.3159, 0.8891, 0.5988], ["Zn", 0.8993, 0.4316, 0.4753], ["O", 0.8837, 0.774, 0.656], ["O", 0.6474, 0.6415, 0.7522], ["O", 0.0809, 0.1049, 0.9964], ["O", 0.5519, 0.413, 0.4618], ["O", 0.871, 0.6792, 0.2493], ["Zn", 0.1361, 0.5572, 0.4324], ["La", 0.5866, 0.1378, 0.0535], ["Zn", 0.0316, 0.027, 0.4609], ["La", 0.3019, 0.6078, 0.2238], ["O", 0.2727, 0.0469, 0.1701], ["La", 0.8799, 0.7598, 0.4376], ["O", 0.8546, 0.2254, 0.8238], ["Zn", 0.4915, 0.7342, 0.428], ["O", 0.6913, 0.1678, 0.4089], ["O", 0.7821, 0.9183, 0.4033], ["Zn", 0.0246, 0.7425, 0.205], ["Zn", 0.2903, 0.8361, 0.751], ["La", 0.6433, 0.554, 0.5727], ["O", 0.1553, 0.4832, 0.7482], ["O", 0.2289, 0.3068, 0.9238], ["Zn", 0.378, 0.1641, 0.2249], ["O", 0.636, 0.0527, 0.8567], ["O", 0.523, 0.9073, 0.408]]}, "structure_after_r2scan": {"lattice_angstrom": [[12.074, -0.284, 0.195], [-0.284, 11.779, 0.069], [0.195, 0.069, 11.623]], "sites_fractional": [["O", 0.4103, 0.2414, 0.075], ["Zn", 0.4407, 0.4138, 0.3444], ["O", 0.605, 0.3877, 0.9446], ["O", 0.6514, 0.6903, 0.3962], ["O", 0.6024, 0.8445, 0.1705], ["Zn", 0.4707, 0.922, 0.5644], ["Zn", 0.8003, 0.3688, 0.7211], ["Zn", 0.5377, 0.4879, 0.0669], ["Zn", 0.7929, 0.0549, 0.4865], ["O", 0.0139, 0.3815, 0.9981], ["La", 0.9787, 0.5907, 0.695], ["O", 0.0353, 0.8595, 0.1038], ["O", 0.6717, 0.3472, 0.6346], ["O", 0.0383, 0.8989, 0.3659], ["O", 0.3375, 0.7406, 0.09], ["Zn", 0.4833, 0.4221, 0.8485], ["La", 0.1628, 0.5349, 0.9462], ["O", 0.0579, 0.6026, 0.0997], ["Zn", 0.4944, 0.7161, 0.737], ["O", 0.5164, 0.089, 0.2332], ["La", 0.7283, 0.8271, 0.7739], ["La", 0.0805, 0.0304, 0.2033], ["La", 0.0417, 0.8763, 0.9115], ["O", 0.0793, 0.2379, 0.212], ["O", 0.0797, 0.9364, 0.6103], ["O", 0.1374, 0.6522, 0.5685], ["Zn", 0.1043, 0.2584, 0.0423], ["La", 0.4548, 0.2814, 0.5837], ["O", 0.6697, 0.598, 0.0501], ["O", 0.4973, 0.5119, 0.2228], ["Zn", 0.6972, 0.312, 0.4758], ["La", 0.0108, 0.4344, 0.2059], ["O", 0.2629, 0.2984, 0.6021], ["O", 0.4453, 0.0042, 0.0069], ["O", 0.9104, 0.988, 0.8247], ["Zn", 0.9309, 0.932, 0.6627], ["O", 0.7522, 0.2053, 0.1174], ["La", 0.1899, 0.2839, 0.4033], ["O", 0.4683, 0.6658, 0.5768], ["O", 0.9368, 0.144, 0.5028], ["La", 0.8836, 0.6405, 0.0259], ["O", 0.8034, 0.3745, 0.3507], ["O", 0.9368, 0.3907, 0.6286], ["O", 0.1882, 0.0917, 0.4456], ["Zn", 0.993, 0.1317, 0.8585], ["La", 0.303, 0.5459, 0.6266], ["La", 0.7078, 0.544, 0.2668], ["La", 0.8274, 0.3376, 0.9791], ["O", 0.3569, 0.7622, 0.3474], ["O", 0.7774, 0.9914, 0.6422], ["O", 0.5232, 0.8881, 0.7214], ["Zn", 0.6548, 0.766, 0.0428], ["O", 0.0888, 0.1862, 0.732], ["La", 0.2918, 0.1051, 0.9504], ["Zn", 0.1839, 0.3226, 0.7582], ["O", 0.2161, 0.4456, 0.1404], ["O", 0.7958, 0.7923, 0.9495], ["Zn", 0.5137, 0.9233, 0.8915], ["Zn", 0.5587, 0.0759, 0.3922], ["O", 0.3367, 0.6868, 0.801], ["O", 0.1335, 0.6749, 0.3203], ["Zn", 0.7685, 0.2329, 0.2703], ["Zn", 0.7761, 0.0876, 0.7769], ["Zn", 0.4071, 0.6822, 0.9579], ["La", 0.2311, 0.0726, 0.6453], ["O", 0.8299, 0.5733, 0.5119], ["O", 0.8256, 0.4954, 0.8385], ["O", 0.4537, 0.4454, 0.6972], ["O", 0.5046, 0.0932, 0.5599], ["O", 0.0499, 0.4241, 0.4047], ["Zn", 0.6645, 0.8594, 0.316], ["O", 0.3916, 0.1473, 0.7665], ["La", 0.1932, 0.8212, 0.4584], ["Zn", 0.9682, 0.2322, 0.6355], ["O", 0.8339, 0.4637, 0.1262], ["O", 0.5455, 0.7695, 0.919], ["Zn", 0.324, 0.3679, 0.0529], ["O", 0.4028, 0.5082, 0.9699], ["O", 0.0305, 0.6744, 0.8699], ["O", 0.295, 0.4906, 0.4202], ["Zn", 0.6791, 0.5471, 0.885], ["Zn", 0.5286, 0.0733, 0.728], ["O", 0.3776, 0.2618, 0.3613], ["O", 0.218, 0.9471, 0.8371], ["La", 0.4207, 0.8996, 0.1924], ["O", 0.3143, 0.8919, 0.6018], ["Zn", 0.9015, 0.4343, 0.4725], ["O", 0.8785, 0.7683, 0.6559], ["O", 0.638, 0.6376, 0.7559], ["O", 0.0776, 0.0955, 0.9932], ["O", 0.5679, 0.4126, 0.4429], ["O", 0.8721, 0.6744, 0.2465], ["Zn", 0.137, 0.5562, 0.4348], ["La", 0.5785, 0.1542, 0.0467], ["Zn", 0.0365, 0.0271, 0.473], ["La", 0.3067, 0.6046, 0.2301], ["O", 0.2683, 0.0433, 0.1744], ["La", 0.8721, 0.7625, 0.4307], ["O", 0.86, 0.2267, 0.8021], ["Zn", 0.4938, 0.736, 0.4249], ["O", 0.6997, 0.1629, 0.407], ["O", 0.7891, 0.923, 0.3879], ["Zn", 0.0372, 0.7318, 0.2075], ["Zn", 0.2938, 0.8333, 0.7577], ["La", 0.6353, 0.5521, 0.5749], ["O", 0.1518, 0.4825, 0.7542], ["O", 0.2289, 0.3023, 0.9252], ["Zn", 0.3733, 0.1639, 0.2293], ["O", 0.6322, 0.0609, 0.8542], ["O", 0.5301, 0.908, 0.4096]]}, "run_times": ["r²SCAN and HSE06 on the channel's crystal in our DFT code (8 atoms): 26 s on 16 vCPUs (Intel Xeon).", "melt, quench and vibrations of the glass with PET-MAD, 6 runs (110 atoms): 970 to 1,112 s each on 4 vCPUs (Intel Xeon).", "r²SCAN relaxation of the glass in our DFT code, 6 runs (110 atoms): 171 to 630 s each on 16 vCPUs (AMD EPYC, Intel Xeon).", "levels of the glass in our DFT code, once with HSE06 and twice with dielectric-dependent PBE0, 6 runs (110 atoms): 381 to 832 s each on 16 vCPUs (AMD EPYC).", "melt and quench of the insulator on the channel with PET-MAD, 10 runs (225 atoms): 616 to 3,151 s each on 16 vCPUs (AMD EPYC, Intel Xeon).", "r²SCAN relaxation of the stack in our DFT code, 10 runs (225 atoms): 190 to 814 s each on 16 vCPUs (AMD EPYC, Intel Xeon)."]}